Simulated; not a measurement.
{"material": "amorphous SiO₂/largely crystalline HfO₂ with an oxide layer of La, at 10.9×10¹⁴ cations/cm²", "family": "thinner and thicker dipole layers between amorphous silica and largely crystalline hafnia", "design": {"dopant": "La", "codopant": null, "share": 50, "cations": 12}, "added_cations_1e14_per_cm2": {"La": 10.88}, "method": "Learned potentials made this structure. NEP89 quenched the two films, and PET-MAD relaxed them, and then, with every mass set to 25 u, melted the middle of the stack at 5000 K, held it at 3200 K for 4.5 ps, cooled it to 1400 K in 9 ps and then to 100 K, and relaxed it. r²SCAN at 500 eV (PAW, Γ point, dipole correction) then relaxed it for up to 12 steps, towards 0.12 eV/Å. Atoms tagged 0 stayed where the potentials put them, and those tagged 2 moved as one body. The undoped stacks' and crystalline oxides' values were calculated beforehand in the DFT code, with the same PAW files. A threshold shift is the vacuum step of a blank, which is the same stack with a layer of HfO₂, less this stack's. The blank's layer has as many cations as this one. What HSE06 adds to the blank is taken from a blank with eight. No cell was tested for whether bonds still join the silica to the hafnia.", "check_against_measurements": "At this dose the method failed its check. With La, Al and Y, mean shifts from the blank were 0.37 V off, where predicting no shift gives 0.29, though the three came out in the measured order. From the stack with no layer, which wasn't the check's zero, they were 0.20 V off. The measured values were interpolated or scaled from other doses, and the other elements and quantities are unchecked at this one. Measured with La alone, in other stacks: −55 mV for each 10¹⁴/cm² (Suarez-Segovia et al., IEEE Electron Device Letters), and −0.35 V from a cap of unknown dose (Sato et al., VLSI Symposium 2008).", "limits": "There is no silicon channel, gate metal or fixed charge, and the layer was put at the interface by hand. The potentials have no explicit long-range electrostatics. PET-MAD's energies favour large dipoles more than r²SCAN's do, so it probably exaggerates differences between layers. The slab's free faces can set its gap. The melt's height is fixed by an assumed volume for each oxide, which the added thickness mostly repeats.", "note": "This is one small glass. Its step scatters from glass to glass by 0.6 to 1.2 V, depending on the layer, so only the mean of many is a prediction. A state's shares are as the DFT code divides it among the atoms, and another division would give other shares.", "zero_of_the_shifts": "The blank only adds HfO₂ to HfO₂, which should shift nothing, yet its vacuum step lies 0.41 ± 0.05 V from that of the stack with no layer, for an unknown cause. So the zero of these shifts is unsure by about that much, and those from the blank were mostly more negative than the measured ones.", "threshold_shift_of_all_cells_V": {"mean": -0.911, "standard_error": 0.063, "cells": 128, "mean_from_the_stack_with_no_layer": -0.501}, "r2SCAN": {"vacuum_step_hafnia_less_silica_eV": -0.595, "slab_gap_eV": 4.097, "highest_filled_state_shares": {"Si": 0.0, "O": 0.94, "Hf": 0.05, "La": 0.01}, "lowest_empty_state_shares": {"Si": 0.02, "O": 0.4, "Hf": 0.09, "La": 0.5}, "threshold_shift_V": -1.158, "largest_force_left_eV_per_angstrom": 0.09, "dopants": {"La": {"effective_coordination_number": 5.41, "oxygen_bond_angstrom": 2.434, "share_of_its_oxygens_on_Si": 0.42, "share_of_its_oxygens_on_Hf": 0.47}}, "Si_O_Si_bridges": 40, "oxygens_on_one_Si": 16, "O_O_bonds": 0}, "structure_from_the_learned_potentials": {"cell_angstrom": [10.5, 10.5, 31.0], "elements": "Si O O O O O O O O O Si O Si O O Si Si Si O O O O Si O O O O O Si O O Si O O O Si Si O O O O O O O O Si O Si O O Si Si Si O Si Si Si Si O O Si O O Si O O O Si O O Si O O O Hf Hf Hf O O Hf Hf O O O O Hf O O O Hf O O Hf O O O Hf O O Hf Hf Hf O Hf O O O O Hf O Hf O O O Hf Hf O O O O Hf O Hf O Hf O O O O Hf O O O O O O O Hf O O O O Hf Hf O La O O La La La O O O O La La O O La O O O La La O O La La O O La O O", "tags": "101111111000101100001001001001001111110001001000101111111000110011000111211211111111222211121212121221211221222221112122212122121222112111211222111111111111111111111111111111", "positions_angstrom": [[6.378, 4.285, 11.993], [1.604, 3.578, 8.778], [8.983, 1.505, 9.981], [0.363, 2.983, 11.045], [7.188, 5.392, 12.836], [8.23, 9.577, 9.838], [4.291, 0.769, 10.782], [6.068, 4.671, 10.411], [4.823, 8.81, 11.094], [5.848, 6.997, 9.141], [1.526, 3.075, 7.245], [8.261, 9.441, 5.514], [7.187, 1.703, 13.473], [1.726, 1.472, 7.18], [2.438, 5.026, 13.176], [1.562, 6.134, 12.316], [8.939, 3.014, 6.16], [4.393, 4.19, 7.187], [9.164, 0.213, 7.637], [5.529, 4.785, 6.129], [0.152, 8.484, 10.132], [5.599, 0.946, 6.342], [9.341, 0.075, 6.019], [8.946, 8.409, 12.095], [7.541, 5.536, 7.698], [2.897, 3.779, 6.581], [8.381, 2.214, 14.48], [0.413, 10.182, 5.757], [8.28, 0.438, 8.957], [2.454, 7.516, 12.258], [4.138, 5.215, 8.42], [7.196, 8.347, 6.146], [1.16, 5.435, 10.894], [10.142, 4.69, 15.03], [0.852, 0.542, 10.046], [10.312, 1.443, 10.934], [1.232, 9.55, 9.579], [4.908, 4.165, 12.682], [1.435, 9.415, 7.997], [3.192, 10.084, 6.109], [8.231, 4.339, 5.457], [10.278, 0.909, 12.448], [5.116, 2.912, 7.883], [6.744, 0.899, 8.672], [8.429, 6.973, 9.878], [7.1, 5.345, 6.139], [7.702, 2.66, 7.184], [7.386, 6.855, 8.642], [2.686, 9.214, 10.127], [7.171, 6.848, 5.458], [1.498, 3.904, 10.356], [5.025, 5.701, 9.682], [5.681, 9.376, 16.312], [7.089, 2.817, 12.221], [4.154, 9.941, 9.962], [10.289, 6.291, 14.838], [9.062, 8.357, 10.505], [1.708, 10.411, 6.741], [7.702, 8.119, 7.675], [9.097, 1.572, 5.368], [3.368, 3.776, 12.572], [3.035, 2.514, 13.494], [4.488, 10.1, 8.338], [6.295, 1.896, 7.481], [0.847, 7.218, 15.715], [5.353, 7.97, 17.12], [5.653, 8.899, 6.164], [4.717, 10.113, 6.729], [10.487, 3.394, 6.671], [2.936, 3.562, 11.021], [4.065, 7.506, 11.789], [3.986, 6.252, 10.749], [4.572, 5.968, 25.632], [1.333, 5.962, 21.867], [7.564, 4.335, 21.567], [6.011, 9.471, 24.105], [10.128, 9.491, 20.234], [8.922, 4.363, 19.952], [0.97, 9.507, 21.9], [7.536, 0.636, 21.471], [2.404, 7.9, 21.521], [10.286, 6.254, 18.255], [6.207, 2.571, 22.013], [8.687, 2.462, 21.618], [2.13, 5.97, 25.58], [0.76, 2.47, 24.1], [9.822, 9.469, 25.631], [4.896, 0.72, 23.814], [3.841, 7.274, 20.376], [7.852, 3.813, 18.294], [9.068, 7.705, 20.021], [10.145, 7.72, 23.817], [4.898, 2.491, 20.447], [4.897, 7.719, 23.818], [8.785, 6.955, 14.963], [10.146, 4.22, 23.816], [1.381, 7.484, 17.795], [2.13, 2.47, 25.573], [8.867, 5.972, 21.796], [8.676, 4.218, 25.209], [6.013, 2.469, 24.11], [10.078, 2.43, 20.192], [9.822, 5.969, 25.631], [7.517, 7.718, 21.464], [6.295, 5.935, 21.917], [4.896, 4.218, 23.817], [2.172, 0.717, 23.618], [0.014, 0.539, 15.574], [0.761, 5.97, 24.105], [2.13, 9.473, 25.578], [3.424, 4.217, 25.206], [7.381, 2.472, 25.587], [7.424, 4.215, 23.624], [9.478, 2.543, 18.143], [2.266, 4.055, 21.486], [10.302, 5.962, 20.294], [7.424, 0.725, 23.625], [8.746, 9.454, 21.737], [7.423, 7.719, 23.624], [4.571, 9.469, 25.629], [3.424, 0.718, 25.203], [10.255, 9.241, 18.068], [6.01, 5.968, 24.107], [5.14, 4.922, 15.7], [3.425, 7.718, 25.207], [7.381, 9.473, 25.578], [6.265, 9.423, 21.911], [2.174, 4.221, 23.619], [2.95, 6.287, 17.5], [8.675, 7.719, 25.208], [9.824, 2.468, 25.629], [10.145, 0.719, 23.813], [6.563, 7.698, 19.613], [0.902, 0.769, 19.902], [4.571, 2.467, 25.632], [0.951, 2.432, 21.924], [6.946, 2.733, 16.902], [2.335, 0.764, 21.424], [7.381, 5.97, 25.58], [3.467, 9.626, 21.415], [0.892, 4.114, 20.032], [2.173, 7.719, 23.623], [0.761, 9.47, 24.104], [8.676, 0.719, 25.208], [7.346, 9.377, 16.195], [4.284, 0.371, 13.052], [4.929, 7.203, 13.088], [2.627, 9.075, 17.809], [8.31, 7.619, 17.752], [8.492, 0.897, 16.671], [4.567, 2.636, 16.095], [1.135, 7.741, 19.935], [7.117, 0.139, 13.087], [7.579, 5.449, 17.297], [3.499, 2.389, 21.912], [1.63, 0.526, 17.58], [4.831, 9.526, 19.479], [5.772, 1.941, 14.304], [3.508, 1.176, 19.629], [7.544, 4.572, 15.02], [6.384, 3.91, 19.698], [2.301, 2.258, 16.206], [3.773, 4.24, 20.158], [3.944, 6.802, 15.42], [7.115, 8.228, 13.473], [8.885, 0.599, 19.857], [0.326, 6.58, 13.266], [4.904, 5.985, 18.969], [0.361, 9.424, 13.674], [6.175, 0.922, 19.98], [5.14, 0.204, 17.05], [0.759, 2.451, 14.464], [2.29, 10.185, 13.807], [5.126, 9.121, 14.808]]}, "structure_after_r2SCAN": {"cell_angstrom": [10.5, 10.5, 31.0], "elements": "Si O O O O O O O O O Si O Si O O Si Si Si O O O O Si O O O O O Si O O Si O O O Si Si O O O O O O O O Si O Si O O Si Si Si O Si Si Si Si O O Si O O Si O O O Si O O Si O O O Hf Hf Hf O O Hf Hf O O O O Hf O O O Hf O O Hf O O O Hf O O Hf Hf Hf O Hf O O O O Hf O Hf O O O Hf Hf O O O O Hf O Hf O Hf O O O O Hf O O O O O O O Hf O O O O Hf Hf O La O O La La La O O O O La La O O La O O O La La O O La La O O La O O", "tags": "101111111000101100001001001001001111110001001000101111111000110011000111211211111111222211121212121221211221222221112122212122121222112111211222111111111111111111111111111111", "positions_angstrom": [[6.338, 4.242, 11.852], [1.604, 3.578, 8.778], [8.978, 1.561, 9.909], [0.346, 3.013, 11.034], [7.195, 5.336, 12.653], [8.242, 9.582, 9.827], [4.259, 0.808, 10.718], [6.022, 4.626, 10.296], [4.807, 8.822, 11.094], [5.848, 6.997, 9.141], [1.526, 3.075, 7.245], [8.261, 9.441, 5.514], [7.053, 1.693, 13.326], [1.726, 1.472, 7.18], [2.41, 5.128, 13.117], [1.513, 6.197, 12.222], [8.939, 3.014, 6.16], [4.393, 4.19, 7.187], [9.164, 0.213, 7.637], [5.529, 4.785, 6.129], [0.154, 8.487, 10.136], [5.599, 0.946, 6.342], [9.341, 0.075, 6.019], [8.896, 8.426, 12.075], [7.541, 5.536, 7.698], [2.897, 3.779, 6.581], [8.207, 2.266, 14.345], [0.413, 10.182, 5.757], [8.28, 0.438, 8.957], [2.438, 7.564, 12.234], [4.138, 5.215, 8.42], [7.196, 8.347, 6.146], [1.157, 5.482, 10.804], [9.973, 4.722, 14.839], [0.834, 0.56, 10.052], [10.27, 1.484, 10.889], [1.219, 9.568, 9.579], [4.887, 4.2, 12.612], [1.435, 9.415, 7.997], [3.192, 10.084, 6.109], [8.231, 4.339, 5.457], [10.127, 0.959, 12.391], [5.116, 2.912, 7.883], [6.744, 0.899, 8.672], [8.446, 6.973, 9.858], [7.1, 5.345, 6.139], [7.702, 2.66, 7.184], [7.386, 6.855, 8.642], [2.683, 9.239, 10.128], [7.171, 6.848, 5.458], [1.484, 3.932, 10.338], [5.007, 5.714, 9.657], [5.429, 9.362, 16.048], [6.979, 2.754, 12.05], [4.149, 9.944, 9.946], [10.11, 6.313, 14.632], [9.062, 8.357, 10.492], [1.708, 10.411, 6.741], [7.702, 8.119, 7.675], [9.097, 1.572, 5.368], [3.336, 3.854, 12.56], [2.959, 2.634, 13.518], [4.488, 10.1, 8.338], [6.295, 1.896, 7.481], [0.669, 7.267, 15.486], [5.087, 7.966, 16.848], [5.653, 8.899, 6.164], [4.717, 10.113, 6.729], [10.487, 3.394, 6.671], [2.908, 3.586, 11.021], [4.043, 7.503, 11.754], [3.944, 6.285, 10.706], [4.178, 6.001, 25.346], [0.952, 5.997, 21.588], [7.178, 4.369, 21.295], [5.616, 9.504, 23.819], [9.754, 9.517, 19.966], [8.565, 4.4, 19.712], [0.588, 9.54, 21.631], [7.151, 0.667, 21.181], [2.039, 7.94, 21.253], [9.982, 6.286, 17.993], [5.817, 2.613, 21.732], [8.298, 2.483, 21.333], [1.736, 6.003, 25.294], [0.366, 2.503, 23.814], [9.428, 9.503, 25.345], [4.502, 0.754, 23.528], [3.468, 7.31, 20.111], [7.516, 3.84, 18.06], [8.71, 7.721, 19.77], [9.75, 7.753, 23.531], [4.509, 2.526, 20.179], [4.503, 7.752, 23.532], [8.622, 6.986, 14.787], [9.752, 4.254, 23.53], [1.092, 7.521, 17.578], [1.736, 2.503, 25.287], [8.489, 6.005, 21.539], [8.282, 4.251, 24.922], [5.619, 2.503, 23.824], [9.71, 2.464, 19.937], [9.428, 6.002, 25.345], [7.143, 7.752, 21.186], [5.906, 5.962, 21.622], [4.502, 4.252, 23.531], [1.778, 0.75, 23.332], [-0.293, 0.585, 15.459], [0.367, 6.004, 23.819], [1.736, 9.506, 25.292], [3.03, 4.25, 24.92], [6.987, 2.506, 25.301], [7.03, 4.248, 23.338], [9.153, 2.592, 17.891], [1.893, 4.096, 21.203], [9.938, 5.996, 20.036], [7.03, 0.758, 23.338], [8.369, 9.496, 21.455], [7.029, 7.752, 23.338], [4.177, 9.502, 25.343], [3.03, 0.751, 24.917], [9.892, 9.264, 17.812], [5.616, 6.002, 23.821], [4.816, 4.907, 15.566], [3.031, 7.751, 24.921], [6.986, 9.506, 25.292], [5.882, 9.454, 21.625], [1.78, 4.254, 23.333], [2.647, 6.326, 17.308], [8.281, 7.752, 24.921], [9.43, 2.501, 25.342], [9.75, 0.752, 23.527], [6.215, 7.746, 19.34], [0.507, 0.795, 19.666], [4.177, 2.5, 25.346], [0.57, 2.476, 21.645], [6.657, 2.758, 16.66], [1.96, 0.799, 21.16], [6.987, 6.004, 25.294], [3.082, 9.668, 21.142], [0.527, 4.144, 19.756], [1.779, 7.752, 23.337], [0.367, 9.503, 23.818], [8.282, 0.752, 24.922], [7.087, 9.302, 15.814], [4.047, 0.435, 12.962], [4.918, 7.12, 13.026], [2.331, 9.118, 17.58], [8.004, 7.633, 17.486], [8.136, 0.886, 16.536], [4.293, 2.652, 15.891], [0.77, 7.794, 19.681], [7.056, 0.13, 12.965], [7.276, 5.472, 17.068], [3.119, 2.424, 21.646], [1.305, 0.587, 17.394], [4.474, 9.544, 19.207], [5.627, 1.913, 14.131], [3.115, 1.219, 19.356], [7.335, 4.566, 14.824], [6.015, 3.932, 19.418], [2.016, 2.326, 16.095], [3.403, 4.271, 19.889], [3.63, 6.772, 15.213], [6.969, 8.324, 13.373], [8.491, 0.621, 19.548], [0.212, 6.593, 13.086], [4.59, 6.006, 18.726], [0.135, 9.47, 13.68], [5.791, 0.966, 19.711], [5.05, 0.198, 16.858], [0.52, 2.484, 14.324], [2.011, 10.405, 13.746], [4.784, 9.195, 14.572]]}, "run_times": ["melt and quench of 2 cells with the learned potential PET-MAD, 64 runs (174 atoms): 2,395 to 6,739 s each on 4 vCPUs (AMD EPYC, Intel Xeon).", "r²SCAN relaxation, 128 runs (174 atoms): 139 to 1,175 s each on 16 vCPUs (AMD EPYC, Intel Xeon).", "HSE06 single point, 4 runs (174 atoms): 492 to 1,382 s each on 16 vCPUs (AMD EPYC, Intel Xeon)."]}